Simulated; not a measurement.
{"formula": "Cs2Mg2BiP", "space_group": "P4mm", "property": "refractive index and optical absorption", "method": {"name": "r²SCAN+rVV10 by independent particles, moved to HSE06's gap, without excitons, local fields, phonons or spin–orbit coupling", "program": "dft", "known_error": "In our tests on 54 crystals with direct gaps over 1.2 eV, it missed the refractive index measured below the gap by 3% on average, while Abbe numbers were about a quarter too high, and absorption near the edge was often only half the measured."}, "notes": ["If p, d or f levels of Bi form a band edge, spin–orbit coupling mixes them, which can brighten a weak or forbidden transition, though not one that parity forbids, and can shrink the spread between polarisations.", "The onsets share the error of HSE06's gap. In our tests on 56 compounds of Tl, Pb or Bi, HSE06 without spin–orbit coupling missed the measured gap by 0.5 eV on average, and was usually too wide.", "The remaining notes are on the crystal's structure and ground state.", "Without spin–orbit coupling, the gap in r²SCAN+rVV10 of a compound of Pb, Bi or Po can be far wider than the real one, as it is in PbTe and Bi₂Te₃.", "With spin–orbit coupling a gap in r²SCAN+rVV10 is usually too narrow, so it needn't be nearer the real one than the gap without."], "caution": "Some of these results are doubtful; see the notes after them.", "values": {"refractive_index_at_long_wavelengths": 2.7, "electronic_permittivity": 7.29, "refractive_index_at_589_nm": 3.1, "refractive_index_at_589_nm_by_polarisation": {"across c": 3.12, "along c": 3.05}, "birefringence_at_long_wavelengths": 0.07, "birefringence_at_589_nm": 0.064, "abbe_number": null, "onset_of_direct_absorption_at_1_per_μm_eV": 1.65, "onset_above_band_gap_eV": 0.27, "onset_of_direct_absorption_at_10_per_μm_eV": 2.65, "direct_absorption_at_589_nm_per_μm": 2.3, "efficiency_of_an_ideal_solar_cell_0.5_μm_thick_by_direct_absorption_percent": 24.4}, "structure": {"cell": {"a": 4.736, "c": 8.729}, "sites": [["Cs", "1a", 0, 0, 0], ["Cs", "1b", 0.5, 0.5, 0.2756], ["Mg", "2c", 0.5, 0, 0.663], ["Bi", "1a", 0, 0, 0.466], ["P", "1b", 0.5, 0.5, 0.8147]], "relaxed_in": "r²SCAN+rVV10", "starting_structure": "a calculated one from the Open Quantum Materials Database"}, "ground_state": {"method": "r²SCAN+rVV10", "program": "dft", "energy_above_hull_meV_per_atom": 43, "magnetic_order": "none"}, "notes_on_the_results": {"notes": ["Every transition is moved up by 0.30 eV, which makes the least direct gap 1.45 eV, as in HSE06. The band gap in HSE06 is 1.37 eV, and without phonons nothing is absorbed between the two.", "The transition across r²SCAN+rVV10's least direct gap, at Γ, is weak: its Kane energy 2|p|²/m is 0.23 eV, as a mean over polarisations (0.34 across c and 0.00 along c). That is summed over the 2 transitions within about 0.03 eV of the lowest. The first transition at that point whose mean Kane energy is 1 eV or more lies 0.22 eV higher.", "Some polarisation reaches 1 per μm at 1.59 eV, and at 2.39 eV all of them do, a spread of 0.80 eV. By axis, it is first reached at 1.59 eV across c and 2.39 eV along c.", "Up to 8 eV, the mean ε₂, smoothed by 0.1 eV, has a peak of 14 at 4.1 eV.", "Light of 589 nm lies above the direct gap, so the index there is the real part of a complex one, which we haven't tested and which can change fast with the wavelength. The mean index rises by 0.4425 from 656 to 486 nm, for an Abbe number of 4.7, which doesn't count, since the crystal absorbs at or near those wavelengths.", "Sunlight (AM1.5G) offers 33.8 mA/cm² above the band gap of 1.37 eV, of which a film 500 nm thick on a mirror, with no reflection at its front, absorbs 24.7 by direct transitions. With only the radiative loss of a perfect absorber with that gap, a film's efficiency would be 24.4%.", "Spin–orbit coupling, which is left out, narrows the least direct gap by 0.48 eV, and may move the onsets by as much. The absorption at 589 nm could then be much stronger. A solar cell's efficiency could be far from this one."]}, "run_times": {"this_property": ["HSE06 single point with band energies (6 atoms, 72 k-points, bands at 3 k-points): 12 s on 16 vCPUs (Intel Xeon).", "r²SCAN+rVV10 single point with independent-particle optics (6 atoms, 100 k-points, 50-point k-mesh for the optics, 64 bands, k·p interpolation between the k-points): 36 s on 4 vCPUs (Intel Xeon).", "r²SCAN+rVV10 single point with independent-particle optics (6 atoms, 100 k-points, 1 k-point for the optics, 11 empty bands): 19 s on 4 vCPUs (Intel Xeon).", "Together these used 6.9 vCPU-minutes."]}}